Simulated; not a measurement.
{"step": "Ta(CH3O)2(NH)* + H* → Ta(CH3O)(NH)* + CH3OH*", "face": "ε-TaN(10-11)", "about": "Part of a network of reactions for the thermal atomic layer deposition of TaN on itself. The slab was cut from the crystal at rev-vdW-DF2's lattice (a = 5.210, c = 2.913 Å), and is 9.2 Å thick, with its lowest 58% of atoms held and N outermost. In rev-vdW-DF2 it had the lowest surface energy of 12 endings with the film's own formula, of 4 low-index faces that aren't polar, each in its smallest cell. In rev-vdW-DF2's tests of this slab with Cl, CO and an adatom, a finer k-mesh than the energies' moved an energy of adsorption by up to 0.02 eV (0.7%), a wider cell (where the site was the same) by 0.006 eV (0.3%), and more held layers by 0.03 eV (1.1%), where the percentages are of those energies' mean size. Vibrations are taken on a rigid slab, so by the reduced mass the stretch of a bond to one of its N, other than H's, can be a quarter or more too low. The film is taken to be this form of the crystal, though it may grow in another, or be amorphous.", "method": "Plane-wave PAW DFT in our DFT code. rev-vdW-DF2 made the structures and vibrations, from starts that learned potentials proposed, and r²SCAN+rVV10, optB88-vdW and RPBE are single points on those structures. optB88-vdW is close kin to rev-vdW-DF2, so their agreement shows little, and RPBE has no dispersion, so it binds large fragments too weakly. A star marks what is adsorbed. Each fragment is alone in its cell on a clean face, where a film that grows is crowded and rough. Energies are electronic, with no zero-point energy unless they say so. The slab is Ta48N48, with its lowest 56 atoms held, in a cell of 1.12 nm² by 27.5 Å, with a dipole correction. Its k-mesh is 2×2 shifted for structures and 3×3 shifted for energies, which are extrapolated from a Gaussian smearing of 0.2 eV. Each energy had a search for lower electronic states. rev-vdW-DF2's also tested for a magnet, and the other methods have spin only where it found one. Wavenumbers are with the slab held still, so by the reduced mass the stretch of a bond to one of its atoms is too low, by up to about half where that atom is much the lighter. Reactants and products are each at their lowest found, and apart, from runs that aren't among those timed here. Atoms count as bonded within 1.22 times the sum of their covalent radii plus 0.1 Å, and hollows of different stacking aren't told apart.", "search": "The learned potential PET-MAD began 18 scans and 40 guesses with the bonds half made, and refined the lowest. Another learned potential climbed from 32 copies of the lowest tops. DFT tried 2 of the lowest paths, and a lower one may exist. Moves between sites and conformers are taken to be faster than the step. One calculator jumped between all these structures, which is the likely cause of any warning on its trajectory's energy.", "known_errors": ["Against 15 barriers of small molecules on Ru, Rh, Ir and NiAl, derived from measurements (three are those of functionals that match molecular beams, one of them RPBE), the mean absolute error was 0.41 eV (46% of the mean size) in rev-vdW-DF2, 0.50 (55%) in r²SCAN+rVV10, 0.35 (39%) in optB88-vdW and 0.16 (18%) in RPBE. On average rev-vdW-DF2 put the 7 from the gas 0.56 eV (77%) too low, the 5 splittings on the surface 0.29 eV (31%) too low and the 3 recombinations 0.28 eV (22%) too high. In rev-vdW-DF2, 29 differences between them of over 0.2 eV (0.87 on average) were 58% off, and 86% had the right sign. So rev-vdW-DF2 missed our pass mark (0.2 eV and 25%, with differences under 50% off and 85% right in sign). RPBE met it. Trends between faces are barely tested. No measured case had a halogen, a precursor or a large ligand, or was on Mo or a silicide.", "In all 26 whole reactions that were checked against tabulated enthalpies (of metal halides, carbonyls and RuO₄), all four methods put the way from the gaseous precursor to the film too far uphill, by a mean 1.6 to 1.9 eV a molecule (47% to 57% of the mean size). Their spread doesn't show this error, and how it's shared among the steps is unknown.", "A random 162 steps were searched again on PET-MAD alone, about three times as hard and from another seed. In rev-vdW-DF2 its top was over 0.1 eV lower (about 14% of a typical barrier) in 24, and that much higher in 11. Only 10 of the lower ones were converged saddles that lead to the products, and those were at most 0.5 eV lower.", "As a test of the program alone, VASP made r²SCAN+rVV10 single points on the same structures for 1099 steps of smaller fragments without spin. Its barriers differed from our DFT code's by a mean 0.004 eV (0.6% of their mean size), and by at most 0.03."], "outcome": "The top is a saddle that was converged on DFT's forces, with a negative curvature along its mode. DFT relaxations from its two sides gave the structures before and after it. Those could stop at 0.05 eV/Å, so either may be a shelf and no true minimum. It's the highest point of a path of several stages, not all of which DFT followed.", "top_above_the_reactants_eV": {"rev-vdW-DF2": 2.93, "r²SCAN+rVV10": 3.14, "optB88-vdW": 3.02, "RPBE": 2.77, "range": "0.37 eV, 12% of their mean size (0.21 eV without RPBE)"}, "reaction_energy_eV": {"rev-vdW-DF2": 1.97, "r²SCAN+rVV10": 2.06, "optB88-vdW": 2.02, "RPBE": 1.58, "range": "0.48 eV, 25% of their mean size (0.09 eV without RPBE)", "signs": "agree"}, "rates": {"about": "By transition-state theory, at kT/h over the highest in free energy of the top and the two sides, with no tunnelling, diffusion or count of equivalent paths. Where two fragments meet, a constant is per site, and is to be multiplied by both coverages. The adsorbate's atoms vibrate harmonically on a rigid slab, with imaginary modes and those under 50 cm⁻¹ raised to that, which understates the entropy of what is loosely bound.", "°C": [200, 300, 400], "forward": {"rev-vdW-DF2_zero_point_change_to_the_top_eV": 0.03, "rev-vdW-DF2_prefactor_over_the_top_at_300_°C_per_s": "5.4e+13", "log10_rate_constant_per_s": {"rev-vdW-DF2": [-17.9, -12.3, -8.4], "r²SCAN+rVV10": [-20.2, -14.2, -10.0], "optB88-vdW": [-18.9, -13.1, -9.1], "RPBE": [-16.3, -11.0, -7.2], "range": [3.9, 3.2, 2.8], "range_without_RPBE": [2.3, 1.9, 1.6]}}, "backward": {"rev-vdW-DF2_zero_point_change_to_the_top_eV": -0.07, "rev-vdW-DF2_prefactor_over_the_top_at_300_°C_per_s": "1.9e+12", "log10_rate_constant_per_s": {"rev-vdW-DF2": [2.8, 4.4, 5.6], "r²SCAN+rVV10": [1.4, 3.4, 4.7], "optB88-vdW": [2.3, 4.1, 5.3], "RPBE": [0.3, 2.4, 3.9], "range": [2.5, 2.0, 1.7], "range_without_RPBE": [1.4, 1.0, 0.9]}}}, "in_rev-vdW-DF2": {"apart": {"Ta(CH3O)2(NH)*": "Ta to 1 N and 4 Ta; O to 1 Ta; N to 2 Ta", "H*": "H to 2 Ta", "Ta(CH3O)(NH)*": "Ta to 1 N and 4 Ta; N to 2 Ta", "CH3OH*": "O to 1 Ta"}, "along_the_path": {"before": {"eV_against_the_top_on_the_structures_mesh": -0.35, "parting_Ta1–O11_Å": 2.29, "forming_O11–H14_Å": 1.01, "bonded": "Ta to 2 N and 4 Ta; N to 2 Ta"}, "top": {"eV_against_the_top_on_the_structures_mesh": 0.0, "parting_Ta1–O11_Å": 3.22, "forming_O11–H14_Å": 1.01, "bonded": "Ta to 2 N and 4 Ta; O to 1 Ta; N to 2 Ta"}, "after": {"eV_against_the_top_on_the_structures_mesh": -0.84, "parting_Ta1–O11_Å": 4.94, "forming_O11–H14_Å": 0.99, "bonded": "Ta to 2 N and 4 Ta; O to 1 Ta; N to 1 Ta"}}, "at_the_top": {"bonds_to_the_slab_Å": {"Ta1–N(s)": [1.97, 2.1], "Ta1–Ta(s)": [2.76, 3.18, 3.19, 3.38], "O11–Ta(s)": [2.4], "N12–Ta(s)": [2.14, 2.52]}, "own_bonds_Å": {"Ta1–O6": 1.89, "C2–O6": 1.41, "C7–O11": 1.46, "Ta1–N12": 2.03}, "bader_charge_e": 0.27, "bader_charges_e": {"Ta1": 2.09, "C2": 0.53, "O6": -1.17, "C7": 0.42, "O11": -1.15, "N12": -1.45}, "work_function_eV": {"clean": 4.28, "with_it": 3.16}, "d_band_centre_of_the_bonded_atoms_when_clean_eV": 0.95, "largest_move_of_a_slab_atom_Å": 0.21, "wavenumbers_cm-1": "92i 44 57 73 78 88 103 124 145 152 165 177 204 212 249 457 508 523 574 652 699 918 1061 1117 1123 1138 1143 1273 1390 1426 1431 1436 1440 1449 2812 2912 2936 2978 2987 3009 3049 3434", "structure_Å": "Ta1 0.00 0.00 1.06; C2 -1.66 1.29 3.49; H3 -1.75 2.33 3.12; H4 -1.32 1.32 4.54; H5 -2.64 0.81 3.44; O6 -0.72 0.58 2.71; C7 1.07 3.65 2.45; H8 0.02 3.92 2.27; H9 1.18 3.08 3.38; H10 1.68 4.57 2.51; O11 1.49 2.84 1.32; N12 1.71 -1.09 0.97; H13 2.15 -1.65 1.70; H14 2.47 3.00 1.09; Ta(s) -1.44 0.13 -1.29; Ta(s) 0.48 2.74 -0.85; Ta(s) 0.60 -2.52 -0.78; N(s) 0.66 0.70 -0.80; Ta(s) 2.79 0.03 -0.50; N(s) -1.01 -1.45 0.19"}}, "run_times": ["a search for a fragment's poses with the learned potential PET-MAD (109 atoms): 1,249 s on 16 vCPUs (Intel Xeon).", "a search for a step's saddles with the learned potential PET-MAD (110 atoms): 2,031 s on 16 vCPUs (Intel Xeon).", "rev-vdW-DF2 search for a saddle and its ends in our DFT code, with the learned potential PET-MAD choosing the steps, 2 runs (110 atoms): 2,030 to 2,687 s each on 16 vCPUs (AMD EPYC, Intel Xeon).", "rev-vdW-DF2 relaxation of a slab in our DFT code (96 atoms): 72 s on 16 vCPUs (AMD EPYC).", "rev-vdW-DF2 single point on a slab in our DFT code, with a search for lower electronic states, 3 runs (96 to 110 atoms): 88 to 2,752 s each on 16 vCPUs (AMD EPYC, Intel Xeon).", "r²SCAN+rVV10 single point on a slab in our DFT code, with a search for lower electronic states, 2 runs (96 to 110 atoms): 280 to 573 s each on 16 vCPUs (AMD EPYC).", "optB88-vdW single point on a slab in our DFT code, with a search for lower electronic states, 2 runs (96 to 110 atoms): 127 to 147 s each on 16 vCPUs (AMD EPYC, Intel Xeon).", "RPBE single point on a slab in our DFT code, with a search for lower electronic states, 2 runs (96 to 110 atoms): 103 to 127 s each on 16 vCPUs (Intel Xeon).", "searches for saddles and their ends with a learned potential, and not DFT (110 atoms): 32 s on one shared H100.", "rev-vdW-DF2 force constants of an adsorbate by finite differences in our DFT code, 3 runs (110 atoms): 969 to 1,480 s each on 16 vCPUs (AMD EPYC, Intel Xeon)."]}